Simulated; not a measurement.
{"formula": "Sc2VGaN", "space_group": "P4/mmm", "property": "magnetic ground state among collinear orders", "method": {"name": "r²SCAN", "program": "dft", "known_error": "On metals of V to Ni other than oxides and halides in our tests, it told rightly whether a magnet has a net moment or is an antiferromagnet in 82 of 96, made strong magnets' net moments 14% too large on average, and gave moments to 13 of 22 that have no magnetic order. Its competing phases and elements may have used any of our builds. Put on one zero, their energies agreed within 0.13 meV per atom in nine of ten, but about one magnetic run in fifty ended in another state."}, "notes": ["The moments are spins alone, and a site's is that within a sphere whose radius is about 0.4 of its atom's shortest bond.", "Plain r²SCAN's moments in the antiferromagnetic metals that we tested were about right where the measured ones are large, but 1 to 2 μB too high where those are about 2 μB or less. Plain r²SCAN also gives moments, small or large, to many metals that have no magnetic order."], "caution": "Some of these results are doubtful; see the notes after them.", "structure": {"cell": {"a": 4.358, "c": 4.045}, "sites": [["Sc", "2e", 0, 0.5, 0.5], ["V", "1a", 0, 0, 0], ["Ga", "1c", 0.5, 0.5, 0], ["N", "1b", 0, 0, 0.5]], "relaxed_in": "r²SCAN", "starting_structure": "a calculated one from the Alexandria database"}, "values": {"magnetic_order": "antiferromagnetic", "kind_of_order_is_decided_in_this_method": true, "net_moment_μB_per_formula_unit": 0.0, "site_moments_μB": {"V": [1.57, -1.57], "Ga": [0.05, -0.05]}, "list_of_orders": [{"order": "the ground state's order (spins opposed in all of the V–V pairs at 3.93 Å, none at 4.41 Å and none at 6.24 Å)", "energy_meV_per_magnetic_atom": -64}, {"order": "spins opposed in all of the V–V pairs at 3.93 Å, half at 4.41 Å and half at 6.24 Å", "energy_meV_per_magnetic_atom": -58}, {"order": "spins opposed in all of the V–V pairs at 3.93 Å, all at 4.41 Å and none at 6.24 Å", "energy_meV_per_magnetic_atom": -56}, {"order": "spins opposed in all of the V–V pairs at 3.93 Å, 1/4 at 4.41 Å and half at 6.24 Å", "energy_meV_per_magnetic_atom": -49}, {"order": "parallel spins", "energy_meV_per_magnetic_atom": 0}]}, "ground_state": {"method": "r²SCAN", "program": "dft", "energy_above_hull_meV_per_atom": 72}, "notes_on_the_results": {"notes": ["By their coarse meshes of k-points, the list's energies can be several meV off.", "Spins are opposed in all of the V–V pairs at 4.04 Å and in none at 4.36 Å. The spins form alternating (001) layers, 4.0 Å apart. The pairs that N bridges at over 140° are V–N–V at 4.04 Å (180°), all opposed.", "This is the lowest state found from ten collinear starts. The list's distances and energies, per V, are from rougher runs with fewer k-points, on the structure relaxed from parallel spins. With the two compared states relaxed and with the full k-points, this state lies 100 meV per V below parallel spins. The list leaves out further states, from −44 up."]}}